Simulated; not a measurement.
{"formula": "CaAuAl", "space_group": "P4/nmm", "property": "Bader charges", "method": {"name": "r²SCAN, with Bader's analysis of the density", "program": "our DFT code", "known_error": "In our tests on over 100 crystals, our DFT code's and VASP's mean charges of an element differed by 0.01 e in the median, and by about 0.3 e at most, in perchlorates, where our DFT code's match a calculation with all the electrons."}, "notes": ["A Bader charge is not an oxidation state: in a salt it's usually smaller, and in an alloy it also counts how the atoms share the space.", "Our own script averages the atoms' charges, and gives any maximum of the density on a bond between two like atoms of a non-metal or metalloid to those atoms.", "Electrons between the atoms, as in an electride, count as an atom's unless the density has a maximum there.", "The values leave out spin–orbit coupling."], "caution": "The crystal's structure or ground state is in some doubt; see the notes after the results.", "values": {"mean_charges_e": {"Ca": 1.38, "Au": -2.89, "Al": 1.51}, "mean_basin_volumes_Å3": {"Ca": 15.2, "Au": 41.4, "Al": 9.8}}, "structure": {"origin_choice": 2, "cell": {"a": 4.341, "c": 7.052}, "sites": [["Ca", "2c", 0.25, 0.25, 0.3479], ["Au", "2c", 0.25, 0.25, 0.795], ["Al", "2a", 0.75, 0.25, 0]], "relaxed_in": "r²SCAN", "starting_structure": "a calculated one from the Alexandria database"}, "ground_state": {"method": "r²SCAN", "program": "our DFT code", "energy_above_hull_meV_per_atom": 38, "magnetic_order": "none"}, "notes_on_the_results": {"notes": ["The remaining notes are on the crystal's structure and ground state.", "The crystal lies 38 meV per atom above another structure of this formula, one from the Materials Project in space group Pnma."]}, "run_times": {"this_property": ["Our DFT code, r²SCAN single point with Bader charges (6 atoms, 640 k-points): 9 s on 4 vCPUs (AMD EPYC)."]}}